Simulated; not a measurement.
{"material": "amorphous SiO₂/largely crystalline HfO₂ with an oxide layer of 50% Ge and 50% Ho", "family": "dipole layers between amorphous silica and largely crystalline hafnia", "design": {"dopant": "Ho", "codopant": "Ge", "share": 50}, "added_cations_1e14_per_cm2": {"Ge": 3.63, "Ho": 3.63}, "method": "Learned potentials made this structure. NEP89 quenched the two films, and PET-MAD relaxed them, and then, with every mass set to 25 u, melted the middle of the stack at 5000 K, held it at 3200 K for 4.5 ps, cooled it to 1400 K in 9 ps and then to 100 K, and relaxed it. r²SCAN in our DFT code at 500 eV (PAW, Γ point, dipole correction) then relaxed it for up to 12 steps, towards 0.12 eV/Å. Atoms tagged 0 stayed where the potentials put them, and those tagged 2 moved as one body. The undoped stacks' and crystalline oxides' values were calculated beforehand in our DFT code, with the same PAW files. A threshold shift is the vacuum step of a blank, which is the same stack with a layer of HfO₂, less this stack's. The learned potential is poor for open 4f shells, so it melted Y in place of Ho, and only the DFT relaxation tells the two apart. There Ho is trivalent, with its 4f electrons held in the core, so their levels are left out of the gap.", "check_against_measurements": "This method missed its check: for six elements, differences between mean shifts were 0.32 V off, where 0.25 was allowed and predicting no change gives 0.44. That supports a large change's direction, and not its size. The other quantities are unchecked. No measured shift was compared for Ge. No measured shift was compared for Ho.", "limits": "There is no silicon channel, gate metal or fixed charge, and the layer was put at the interface by hand. The potentials have no explicit long-range electrostatics. PET-MAD's energies favour large dipoles more than r²SCAN's do, so it probably exaggerates differences between layers. The slab's free faces can set its gap. The melt's height is fixed by an assumed volume for each oxide, which the added thickness mostly repeats.", "note": "This is one small glass. Its step scatters from glass to glass by 0.6 to 1.2 V, depending on the layer, so only the mean of many is a prediction. A state's shares are as our DFT code divides it among the atoms, and another division would give other shares.", "caution": "Some of these results are doubtful; see the notes after them.", "zero_of_the_shifts": "The blank only adds HfO₂ to HfO₂, which should shift nothing, yet its vacuum step lies 0.26 ± 0.05 V from that of the stack with no layer, for an unknown cause. So the zero of these shifts is unsure by about that much, and those from the blank were mostly more negative than the measured ones. This layer's mean shift is negative from the blank and positive from the stack with no layer, so the calculation doesn't show which way it moves a threshold.", "threshold_shift_of_all_cells_V": {"mean": -0.225, "standard_error": 0.069, "cells": 126, "mean_from_the_stack_with_no_layer": 0.033}, "r2SCAN": {"vacuum_step_hafnia_less_silica_eV": -0.58, "slab_gap_eV": 3.424, "highest_filled_state_shares": {"O": 0.95, "Si": 0.0, "Hf": 0.05, "Ge": 0.0, "Ho": 0.0}, "lowest_empty_state_shares": {"O": 0.59, "Si": 0.04, "Hf": 0.05, "Ge": 0.31, "Ho": 0.02}, "threshold_shift_V": -1.008, "largest_force_left_eV_per_angstrom": 0.104, "dopants": {"Ge": {"effective_coordination_number": 3.93, "oxygen_bond_angstrom": 1.769, "share_of_its_oxygens_on_Si": 0.27, "share_of_its_oxygens_on_Hf": 0.53}, "Ho": {"effective_coordination_number": 5.22, "oxygen_bond_angstrom": 2.249, "share_of_its_oxygens_on_Si": 0.19, "share_of_its_oxygens_on_Hf": 0.76}}, "Si_O_Si_bridges": 43, "oxygens_on_one_Si": 10, "O_O_bonds": 0}, "structure_from_the_learned_potentials": {"cell_angstrom": [10.5, 10.5, 29.0], "elements": "O Si O O Si O O O O O O O Si Si O O Si Si O O Si O O O O O O Si Si O Si Si O Si Si Si O Si O O O Si Si O O O O O Si Si O O Si Si O O O O O O Si O O O O Si O O O O Si O O O O Hf O O Hf O O O O O O O Hf O O O O O O Hf O O O O Hf O O O Hf Hf O O Hf Hf O O O O O O O O Hf O Hf O Hf Hf O Hf O Hf O Hf O Hf Hf O Hf O O Hf O Hf Hf O O Hf O Hf O O Ge O O Ge O Ge Ho Ge O Ho O O Ho O O O O O Ho O", "tags": "1110101000100111000001001001111110110001010111110001001000010100101100101222221122111122212121221122121111222111111212221222212121112121222112111111111111111111111111", "positions_angstrom": [[1.98, 5.42, 9.805], [2.007, 6.481, 11.023], [10.454, 1.295, 10.326], [10.174, 3.996, 5.159], [6.736, 1.043, 11.738], [6.128, 1.006, 5.637], [6.038, 1.554, 10.337], [4.032, 7.667, 8.26], [0.287, 7.834, 7.475], [8.171, 8.088, 7.824], [5.771, 10.39, 12.31], [9.475, 1.37, 5.55], [5.433, 10.312, 6.531], [2.882, 4.131, 9.361], [9.548, 9.227, 9.817], [9.088, 10.435, 15.499], [9.619, 8.668, 8.224], [2.504, 10.096, 6.792], [2.319, 4.42, 5.537], [2.261, 8.677, 5.99], [0.765, 8.012, 5.93], [6.897, 6.936, 9.882], [1.303, 0.606, 6.42], [10.314, 9.224, 5.319], [9.845, 8.264, 13.593], [5.412, 8.695, 6.213], [7.575, 3.194, 5.461], [2.398, 4.806, 16.293], [4.931, 9.12, 11.791], [4.144, 4.08, 10.394], [6.836, 6.697, 11.47], [9.16, 0.338, 10.138], [10.084, 3.945, 9.73], [4.936, 7.294, 6.956], [4.436, 4.801, 11.812], [0.574, 2.811, 10.39], [6.409, 2.52, 7.763], [6.594, 1.3, 8.824], [6.242, 6.45, 7.403], [1.944, 2.817, 9.475], [8.523, 5.543, 8.383], [9.779, 6.827, 12.829], [10.264, 0.127, 6.204], [8.167, 1.049, 9.076], [0.926, 3.316, 11.859], [0.62, 6.587, 11.884], [5.965, 5.362, 11.826], [5.912, 7.879, 12.056], [9.132, 2.937, 5.867], [0.816, 5.0, 5.791], [6.099, 10.469, 8.014], [3.25, 5.953, 11.998], [6.217, 2.586, 6.138], [9.75, 4.507, 8.256], [0.82, 4.576, 16.618], [9.269, 3.171, 7.471], [0.504, 5.069, 7.389], [4.152, 6.164, 6.079], [0.719, 6.55, 5.227], [4.43, 9.303, 10.273], [3.755, 4.588, 6.31], [4.303, 3.729, 13.04], [2.544, 9.824, 8.385], [3.454, 4.271, 7.874], [2.283, 7.911, 10.3], [7.463, 6.754, 8.396], [6.643, 2.139, 12.954], [8.23, 0.444, 11.512], [3.888, 0.28, 6.39], [4.923, 3.544, 5.811], [3.292, 8.681, 9.286], [9.679, 10.195, 7.666], [1.522, 0.663, 19.971], [2.73, 2.408, 21.821], [0.004, 2.399, 22.016], [4.134, 7.649, 22.311], [2.762, 0.651, 23.772], [8.014, 0.651, 23.773], [2.8, 2.432, 19.669], [3.767, 7.764, 20.192], [10.498, 5.896, 22.02], [8.008, 4.15, 23.787], [9.249, 1.928, 18.141], [6.839, 2.785, 18.091], [4.697, 8.661, 15.374], [4.103, 1.184, 14.345], [9.381, 4.146, 22.312], [2.758, 4.148, 23.782], [0.323, 0.644, 23.831], [1.698, 6.58, 18.543], [2.721, 5.894, 21.824], [2.509, 6.192, 15.499], [7.971, 5.894, 21.826], [7.538, 6.148, 19.686], [7.98, 2.41, 21.826], [0.004, 9.394, 22.012], [6.57, 0.419, 19.376], [6.654, 7.694, 20.47], [1.472, 2.399, 23.404], [8.01, 7.647, 23.777], [5.935, 3.034, 15.473], [5.569, 7.654, 23.841], [10.05, 3.888, 18.069], [0.123, 0.415, 18.613], [4.054, 9.825, 18.04], [8.765, 4.023, 19.918], [4.134, 4.15, 22.311], [6.722, 2.402, 23.408], [5.25, 9.398, 22.02], [3.492, 4.633, 17.508], [7.692, 7.821, 15.315], [4.283, 2.167, 18.044], [9.275, 7.574, 20.128], [3.742, 4.156, 20.172], [5.882, 5.243, 18.977], [0.319, 7.647, 23.836], [2.04, 1.54, 15.52], [5.574, 0.65, 23.834], [9.386, 7.645, 22.308], [5.567, 4.15, 23.84], [7.738, 9.2, 19.717], [4.14, 0.652, 22.308], [2.758, 7.647, 23.779], [6.718, 5.899, 23.412], [5.255, 2.403, 22.018], [7.877, 2.164, 19.708], [5.247, 5.902, 22.025], [2.915, 9.586, 19.723], [2.728, 9.397, 21.823], [3.522, 6.021, 19.237], [10.378, 7.575, 18.37], [9.101, 0.584, 20.222], [1.47, 9.394, 23.404], [8.867, 3.706, 16.316], [7.98, 9.397, 21.824], [5.518, 4.054, 17.348], [0.316, 4.146, 23.838], [9.391, 0.646, 22.306], [6.72, 9.399, 23.406], [4.013, 0.72, 20.228], [7.272, 7.798, 18.138], [1.466, 5.894, 23.408], [6.266, 0.332, 16.707], [6.028, 7.619, 16.624], [1.114, 3.323, 19.154], [3.661, 9.142, 12.81], [9.197, 8.766, 15.193], [9.326, 9.384, 18.332], [8.352, 6.678, 12.033], [5.252, 0.642, 18.088], [0.582, 2.073, 14.474], [3.931, 9.862, 14.378], [8.69, 5.775, 15.857], [5.237, 2.567, 13.963], [2.39, 9.977, 15.222], [0.934, 4.035, 13.794], [9.21, 5.836, 18.104], [9.808, 5.598, 13.908], [2.663, 8.087, 16.593], [10.217, 7.72, 16.3], [1.388, 9.12, 18.35], [1.281, 1.318, 17.256], [2.716, 3.511, 15.298], [4.327, 7.119, 17.627], [7.928, 1.693, 16.192], [6.406, 5.659, 16.319]]}, "structure_after_r2SCAN": {"cell_angstrom": [10.5, 10.5, 29.0], "elements": "O Si O O Si O O O O O O O Si Si O O Si Si O O Si O O O O O O Si Si O Si Si O Si Si Si O Si O O O Si Si O O O O O Si Si O O Si Si O O O O O O Si O O O O Si O O O O Si O O O O Hf O O Hf O O O O O O O Hf O O O O O O Hf O O O O Hf O O O Hf Hf O O Hf Hf O O O O O O O O Hf O Hf O Hf Hf O Hf O Hf O Hf O Hf Hf O Hf O O Hf O Hf Hf O O Hf O Hf O O Ge O O Ge O Ge Ho Ge O Ho O O Ho O O O O O Ho O", "tags": "1110101000100111000001001001111110110001010111110001001000010100101100101222221122111122212121221122121111222111111212221222212121112121222112111111111111111111111111", "positions_angstrom": [[1.978, 5.407, 9.775], [2.01, 6.462, 10.996], [10.457, 1.29, 10.304], [10.174, 3.996, 5.159], [6.738, 1.012, 11.722], [6.128, 1.006, 5.637], [6.034, 1.536, 10.33], [4.032, 7.667, 8.26], [0.287, 7.834, 7.475], [8.171, 8.088, 7.824], [5.802, 10.334, 12.283], [9.475, 1.37, 5.55], [5.433, 10.312, 6.531], [2.867, 4.111, 9.347], [9.555, 9.222, 9.812], [9.009, 10.368, 15.366], [9.619, 8.668, 8.224], [2.504, 10.096, 6.792], [2.319, 4.42, 5.537], [2.261, 8.677, 5.99], [0.765, 8.012, 5.93], [6.86, 6.945, 9.859], [1.303, 0.606, 6.42], [10.314, 9.224, 5.319], [9.816, 8.225, 13.482], [5.412, 8.695, 6.213], [7.575, 3.194, 5.461], [2.331, 4.739, 16.17], [4.937, 9.084, 11.762], [4.12, 4.031, 10.379], [6.814, 6.658, 11.44], [9.165, 0.332, 10.132], [10.078, 3.939, 9.725], [4.936, 7.294, 6.956], [4.421, 4.769, 11.785], [0.582, 2.801, 10.361], [6.409, 2.52, 7.763], [6.594, 1.3, 8.824], [6.242, 6.45, 7.403], [1.925, 2.799, 9.413], [8.523, 5.543, 8.383], [9.76, 6.781, 12.749], [10.264, 0.127, 6.204], [8.166, 1.038, 9.068], [0.979, 3.316, 11.811], [0.606, 6.55, 11.817], [5.956, 5.313, 11.775], [5.89, 7.828, 12.049], [9.132, 2.937, 5.867], [0.816, 5.0, 5.791], [6.099, 10.469, 8.014], [3.259, 5.94, 11.955], [6.217, 2.586, 6.138], [9.75, 4.507, 8.256], [0.743, 4.537, 16.472], [9.269, 3.171, 7.471], [0.504, 5.069, 7.389], [4.152, 6.164, 6.079], [0.719, 6.55, 5.227], [4.453, 9.289, 10.241], [3.755, 4.588, 6.31], [4.279, 3.7, 13.002], [2.544, 9.824, 8.385], [3.454, 4.271, 7.874], [2.283, 7.899, 10.285], [7.463, 6.754, 8.396], [6.617, 2.101, 12.931], [8.24, 0.444, 11.504], [3.888, 0.28, 6.39], [4.923, 3.544, 5.811], [3.291, 8.679, 9.283], [9.679, 10.195, 7.666], [1.484, 0.586, 19.807], [2.677, 2.325, 21.663], [-0.048, 2.317, 21.858], [4.082, 7.566, 22.153], [2.71, 0.568, 23.614], [7.961, 0.569, 23.615], [2.749, 2.352, 19.516], [3.714, 7.688, 20.035], [10.445, 5.813, 21.862], [7.955, 4.068, 23.629], [9.169, 1.832, 17.981], [6.791, 2.718, 17.954], [4.644, 8.572, 15.274], [4.042, 1.128, 14.243], [9.328, 4.064, 22.154], [2.706, 4.065, 23.624], [0.271, 0.562, 23.673], [1.676, 6.525, 18.363], [2.669, 5.811, 21.666], [2.473, 6.124, 15.381], [7.919, 5.811, 21.668], [7.499, 6.064, 19.538], [7.928, 2.327, 21.668], [-0.048, 9.312, 21.854], [6.523, 0.33, 19.196], [6.612, 7.613, 20.308], [1.419, 2.316, 23.246], [7.958, 7.564, 23.619], [5.886, 2.971, 15.394], [5.517, 7.571, 23.683], [9.984, 3.796, 17.918], [0.07, 0.337, 18.468], [3.992, 9.745, 17.875], [8.716, 3.935, 19.762], [4.082, 4.068, 22.153], [6.67, 2.319, 23.25], [5.198, 9.316, 21.862], [3.424, 4.54, 17.374], [7.646, 7.73, 15.167], [4.232, 2.085, 17.888], [9.227, 7.498, 19.972], [3.703, 4.065, 20.016], [5.819, 5.18, 18.85], [0.267, 7.565, 23.678], [1.94, 1.451, 15.359], [5.521, 0.568, 23.676], [9.333, 7.562, 22.15], [5.514, 4.068, 23.682], [7.701, 9.114, 19.56], [4.087, 0.57, 22.15], [2.706, 7.564, 23.621], [6.665, 5.817, 23.254], [5.203, 2.32, 21.86], [7.818, 2.072, 19.558], [5.195, 5.819, 21.867], [2.867, 9.507, 19.569], [2.676, 9.315, 21.665], [3.483, 5.943, 19.098], [10.337, 7.495, 18.215], [9.055, 0.501, 20.065], [1.418, 9.312, 23.246], [8.819, 3.631, 16.162], [7.928, 9.315, 21.666], [5.457, 3.972, 17.232], [0.264, 4.063, 23.68], [9.338, 0.564, 22.148], [6.668, 9.316, 23.248], [3.969, 0.639, 20.065], [7.234, 7.718, 17.982], [1.414, 5.812, 23.25], [6.198, 0.304, 16.528], [5.992, 7.509, 16.483], [1.056, 3.226, 18.987], [3.642, 9.123, 12.735], [9.137, 8.698, 15.072], [9.288, 9.297, 18.176], [8.341, 6.626, 11.946], [5.194, 0.558, 17.921], [0.476, 2.002, 14.337], [3.888, 9.807, 14.318], [8.642, 5.707, 15.749], [5.182, 2.505, 13.9], [2.332, 9.891, 15.126], [0.821, 3.978, 13.761], [9.161, 5.755, 17.958], [9.759, 5.554, 13.822], [2.631, 7.998, 16.484], [10.155, 7.638, 16.161], [1.343, 9.044, 18.2], [1.181, 1.258, 17.084], [2.604, 3.432, 15.168], [4.293, 7.026, 17.484], [7.878, 1.629, 16.06], [6.395, 5.564, 16.196]]}, "notes_on_the_results": {"known_limit": "Where our DFT code holds a lanthanide's 4f shell in the core, it uses pslibrary's PAW files with an added f projector. That projector was set by agreement with VASP, so a repeat in VASP isn't wholly independent. "}, "run_times": ["melt and quench of 2 cells with the learned potential PET-MAD, 64 runs (166 atoms): 2,345 to 5,804 s each on 4 vCPUs (AMD EPYC, Intel Xeon).", "r²SCAN relaxation in our DFT code, 127 runs (166 atoms): 104 to 1,293 s each on 16 vCPUs (AMD EPYC, Intel Xeon).", "HSE06 single point in our DFT code, 4 runs (166 atoms): 643 to 992 s each on 16 vCPUs (AMD EPYC)."]}